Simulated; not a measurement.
{"guest": "Sb", "face": "TaSi₂(10-12)", "about": "Sb in place of Ta, from the face inwards. That bears on whether it gathers at the face of a growing film of TaSi2, or is buried in it. The face was cut from the crystal with a = 4.80, c = 6.59 Å, with Si outermost.", "method": "Plane-wave PAW DFT in VASP 6.6.1, with its usual datasets at 450 eV. rev-vdW-DF2 made the structures, from the proposals of the learned potential PET-MAD. RPBE, BEEF-vdW and r²SCAN+rVV10 are single points on those, with all lengths scaled to each one's own lattice. The face is an ideal one, in a small cell with no other defect, and energies are electronic unless they say otherwise. The slab is Ta24Si52, 10.2 Å thick with its lowest 24 atoms held, in a cell of 1.02 nm² by 23.9 Å. Its k-mesh is 2×2 shifted for structures and 4×3 shifted for energies, which are extrapolated from a Gaussian smearing of 0.2 eV, and have a dipole correction. The slab's runs have no spin, and each state was tested for a magnet from one start in rev-vdW-DF2. As the clean slab relaxed, an atom moved by 0.37 Å from the ideal cut. Against rev-vdW-DF2's, lengths are +0.6% in RPBE, +0.0% in BEEF-vdW, -0.5% in r²SCAN+rVV10. The guest is counted from SbH3 less 3/2 H2, in the gas, and the atom that it replaces from solid Ta, which needn't be in equilibrium with this compound.", "search": "One Ta atom was replaced in each of 4 of its planes. At each site, PET-MAD relaxed 32 starts up to 1.5 Å off the site, and DFT the lowest one or two that stayed within 2.4 Å of it and left the other atoms on theirs. Any structure in which whole planes of the film had slid was set aside, even if lower, since these values are for the unfaulted film. The guest may be lower between the atoms, on top of the face, or where a neighbour has filled the site, none of which is sought here, and nor is any barrier.", "known_errors": ["Our check against measurements, mostly quoted ones, had only lone atoms in pure metals, with no halogen and only two on a lattice site. It added the interstitials' zero-point energies. For the deepest H's energy against the enthalpy of solution in the bulk, in 14 cases (H), rev-vdW-DF2 was off by a mean 0.11 eV (24% of their mean size), and by 21% in the changes between them, which met our mark. The first figure is 42% in RPBE, 52% in BEEF-vdW and 23% in r²SCAN+rVV10. For the face's state against the deepest, beside the enthalpy of segregation, in 15 cases (C, S, Si and H), rev-vdW-DF2 was off by a mean 0.29 eV (23% of their mean size), and by 56% in the changes between them, which missed our mark. The first figure is 25% in RPBE, 25% in BEEF-vdW and 30% in r²SCAN+rVV10. Those on a lattice site were off by 0.70 eV (50%) and 0.75 eV (79%), against measurements that we had marked beforehand as weak.", "In random samples, the differences between a case's states and tops moved by a mean 0.01 eV (1% of their mean size) and at most 0.10 eV, in 174 cases, with two more k-points each way in rev-vdW-DF2. Lone atoms' formation energies then moved by a mean 0.01 eV (1% of their mean size) and at most 0.14 eV, in 171 cases. The Bader charges' grid wasn't tested.", "Our DFT code, a second code with its own datasets, differed on the energies between states and tops by a mean 0.02 eV (1% of their mean size) and at most 0.14 eV, in 122 cases, and in r²SCAN+rVV10 by a mean 0.02 eV (1% of their mean size) and at most 0.15 eV, in 122 cases. It didn't repeat the formation energies.", "On lattice sites, a larger slab moved those differences in rev-vdW-DF2 by a mean 0.11 eV (13% of their mean size) and at most 0.53 eV, in 18 cases, and the formation energies by a mean 0.09 eV (5% of their mean size) and at most 0.59 eV, in 20 cases.", "Between the atoms, a larger slab moved those differences in rev-vdW-DF2 by a mean 0.08 eV (4% of their mean size) and at most 0.37 eV, in 9 cases, and the formation energies by a mean 0.05 eV (4% of their mean size) and at most 0.20 eV, in 9 cases.", "With three times the starts, on the same potential, 1 of 119 states and 1 of 15 tops were new or over 0.05 eV lower."], "sites": [{"site_under_the_outermost_atoms_Å": 0.8, "the_guest_lies": "beside or over the vacancy, rather than in it", "formation_energy_eV": {"rev-vdW-DF2": 0.28, "RPBE": 0.76, "BEEF-vdW": 0.44, "r²SCAN+rVV10": 0.54, "range": "0.48 eV, 95% of their mean size", "signs": "agree"}, "energy_over_that_at_4.2_Å_eV": {"rev-vdW-DF2": -3.35, "RPBE": -3.38, "BEEF-vdW": -3.56, "r²SCAN+rVV10": -3.78, "range": "0.43 eV, 12% of their mean size", "signs": "agree"}, "in_rev-vdW-DF2": {"move_off_the_site_Å": 1.99, "height_over_the_clean_face's_outermost_atoms_Å": 1.19, "nearest_neighbours_Å": {"Si": [2.7, 2.73, 2.79]}, "bader_charge_e": 0.09, "largest_move_of_a_film_atom_Å": 0.64, "it_and_its_neighbours_Å": "Sb 0.00 0.00 1.19; Si 0.68 2.21 -0.21; Si 2.23 -0.99 -0.03; Si -2.26 -0.81 -0.24"}}, {"site_under_the_outermost_atoms_Å": 1.2, "the_guest_lies": "beside or over the vacancy, rather than in it", "formation_energy_eV": {"rev-vdW-DF2": 0.18, "RPBE": 0.8, "BEEF-vdW": 0.46, "r²SCAN+rVV10": 0.63, "range": "0.62 eV, 120% of their mean size", "signs": "agree"}, "energy_over_that_at_4.2_Å_eV": {"rev-vdW-DF2": -3.46, "RPBE": -3.34, "BEEF-vdW": -3.54, "r²SCAN+rVV10": -3.68, "range": "0.34 eV, 10% of their mean size", "signs": "agree"}, "in_rev-vdW-DF2": {"move_off_the_site_Å": 1.72, "height_over_the_clean_face's_outermost_atoms_Å": 0.26, "nearest_neighbours_Å": {"Si": [2.66, 3.13, 3.16], "Ta": [2.98]}, "bader_charge_e": 0.01, "largest_move_of_a_film_atom_Å": 0.99, "it_and_its_neighbours_Å": "Sb 0.00 0.00 0.26; Si -2.58 -0.24 -0.35; Ta 1.02 -2.15 -1.52; Si -1.31 -1.00 -2.40; Si 3.03 -0.79 -0.15"}}, {"site_under_the_outermost_atoms_Å": 3.3, "outcome": "No minimum was found with the guest on that site. DFT's starts ended 3 with one of the film's atoms moved by over 1.5 Å."}, {"site_under_the_outermost_atoms_Å": 4.2, "the_guest_lies": "in the site", "formation_energy_eV": {"rev-vdW-DF2": 3.64, "RPBE": 4.15, "BEEF-vdW": 4.0, "r²SCAN+rVV10": 4.32, "range": "0.68 eV, 17% of their mean size", "signs": "agree"}, "in_rev-vdW-DF2": {"move_off_the_site_Å": 0.44, "height_over_the_clean_face's_outermost_atoms_Å": -3.89, "nearest_neighbours_Å": {"Si": [2.69, 2.71, 2.74, 2.81, 2.82, 2.91, 2.96, 2.99, 3.1, 3.28], "Ta": [2.9, 3.12]}, "bader_charge_e": 0.07, "largest_move_of_a_film_atom_Å": 0.48, "it_and_its_neighbours_Å": "Sb 0.00 0.00 -3.89; Si 0.90 2.29 -2.80; Si -0.40 -2.41 -5.08; Si 2.41 -1.05 -3.13; Si -1.45 1.06 -1.73; Si 2.22 1.28 -5.06; Ta 0.96 -0.03 -1.15; Si -0.33 -0.19 -6.77; Si -0.22 -2.21 -1.93; Si -2.76 -0.98 -3.31; Si -0.33 2.35 -5.89; Ta 2.08 -1.26 -5.85; Si -2.79 1.29 -5.03"}}], "doubts": ["Some of these results are doubtful; see the notes after them."], "notes_on_the_results": {"doubts": ["The state at 0.8 Å isn't the lowest that was found. A structure with the guest over 2.4 Å from the site lies 0.41 eV lower, in rev-vdW-DF2 on the structures' mesh, and such structures weren't sought for themselves.", "The state at 4.2 Å isn't the lowest that was found. A structure with one of the film's atoms moved by over 1.5 Å lies 0.33 eV lower, in rev-vdW-DF2 on the structures' mesh, and such structures weren't sought for themselves."]}, "run_times": ["rev-vdW-DF2 single points on a crystal at several volumes in VASP, 2 runs (1 to 9 atoms): 398 to 716 s each on 16 vCPUs (AMD EPYC).", "RPBE single points on a crystal at several volumes in VASP, 2 runs (1 to 9 atoms): 25 to 119 s each on 16 vCPUs (AMD EPYC).", "BEEF-vdW single points on a crystal at several volumes in VASP, 2 runs (1 to 9 atoms): 386 to 758 s each on 16 vCPUs (AMD EPYC).", "r²SCAN+rVV10 single points on a crystal at several volumes in VASP, 2 runs (1 to 9 atoms): 97 to 454 s each on 16 vCPUs (AMD EPYC).", "a search with the learned potential PET-MAD, 5 runs (76 atoms): 63 to 180 s each on 16 vCPUs (AMD EPYC).", "rev-vdW-DF2 relaxation of a slab in VASP, with the learned potential PET-MAD choosing the steps, 11 runs (76 atoms): 430 to 2,075 s each on 16 vCPUs (AMD EPYC, Intel Xeon).", "rev-vdW-DF2 single point on a slab in VASP, with Bader's charges by critic2, 4 runs (76 atoms): 491 to 600 s each on 16 vCPUs (AMD EPYC, Intel Xeon).", "RPBE, BEEF-vdW and r²SCAN+rVV10 single points on a slab in VASP, 4 runs (76 atoms): 1,902 to 3,858 s each on 16 vCPUs (AMD EPYC, Intel Xeon).", "rev-vdW-DF2 test for spin in VASP, 4 runs (76 atoms): 749 to 1,035 s each on 16 vCPUs (AMD EPYC, Intel Xeon).", "rev-vdW-DF2 relaxation of a molecule, and its single points in four functionals, in VASP, 2 runs (2 to 4 atoms): 132 to 213 s each on 16 vCPUs (AMD EPYC)."]}